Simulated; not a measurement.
{"formula": "Ba2PdPtAu6", "space_group": "C2/m", "property": "band gap", "method": {"name": "HSE06, without phonons or spin–orbit coupling", "program": "dft", "known_error": "In our tests HSE06 closed several narrow gaps, of up to 0.3 eV, and an optical one of 0.75 eV. A zero can also be false where the real crystal has a lower symmetry."}, "structure": {"cell": {"a": 13.261, "b": 5.53, "c": 9.41, "beta": 134.9}, "sites": [["Ba", "4i", 0.4564, 0, 0.2084], ["Pd", "2a", 0, 0, 0], ["Pt", "2c", 0, 0, 0.5], ["Au", "4i", 0.1375, 0, 0.3865], ["Au", "8j", 0.2496, 0.2503, 0.7363]], "relaxed_in": "r²SCAN", "starting_structure": "a calculated one from the Alexandria database"}, "values": {"band_gap_eV": 0.0, "band_gap_with_spin_orbit_eV": null}, "ground_state": {"method": "r²SCAN", "program": "dft", "energy_above_hull_meV_per_atom": 36, "band_gap_eV": 0.0, "band_gap_with_spin_orbit_eV": 0.0, "magnetic_order": "none"}, "notes_on_the_results": {"notes": ["HSE06 with spin–orbit coupling wasn't run, since so plain a metal would have no gap with it either."]}, "run_times": {"this_property": ["HSE06 single point with band energies (10 atoms, 75 k-points, bands at 9 k-points): 52 s on 16 vCPUs (AMD EPYC)."]}}